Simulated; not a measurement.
{"property": "formation energy and charge levels of a defect in a 2D semiconductor or insulator", "host": "monolayer WS₂ (2H)", "formula": "WS2", "defect": "P on a site of S beside P on a site of S across the layer", "symbol": "P_S–P_S(across)", "series": ["Atoms on a site of S, beside another of the same across the layer, in monolayer WS₂, with what is put in changing", "Monolayers with P on the site of an anion beside P on the site of an anion across the layer, with the host changing"], "method": "Plane-wave PAW DFT in our DFT code, on a free-standing monolayer that repeats only in its plane, with no symmetry and no vibrations. r²SCAN+rVV10 made 83 rough relaxations in a cell of 48 sites at one k-point, from different sites, remade bonds, random moves and net spins, and from the lowest neutral shapes among 120 relaxations in a learned potential. The search had no starts from the learned potential PET-MAD. In 3,051 other cases its starts gave a neutral form over 0.1 eV (4% of a typical gap) below the other first starts' in 1.0%, and such a form of another defect in 2.4%. That test covered only neutral states. r²SCAN+rVV10 relaxed the lowest few at each charge in the main cell of 108 sites at Γ, and HSE06, which has no dispersion here, relaxed the lowest few of those, and each charge's shape at the next. r²SCAN+rVV10 also tried HSE06's lowest. rev-vdW-DF2 relaxed only r²SCAN+rVV10's lowest, or failing that HSE06's. Each of these three functionals has its own lattice, which is held. Forces were brought under 0.025 eV/Å. The charges from −2 to +2 were tried. The screened hybrid is a single point on HSE06's structure. It is r²SCAN with a share of exact exchange that follows the sheet's calculated screening, from 7% at short range to 100% at long range. Spin–orbit coupling is only in the values that name it, which are single points with any moment along the normal. Each listed charge's lowest state in the main cell was tested by our DFT code's search for lower electronic states. A charged cell is corrected to a lone defect by our own form of the dielectric-slab correction (after Komsa and others, Phys. Rev. X 4, 031044), with r²SCAN+rVV10's static polarisabilities and the far atoms' potentials.", "lab_check_and_known_error": "This kind missed its lab check for levels, sites and ionisation energies, and passed it for the type of doping. The levels were measured by tunnelling in Mo and W dichalcogenides on substrates, while these sheets are free, and are themselves uncertain by 0.1 to 0.35 eV. With spin–orbit shifts added, HSE06's one-electron levels missed 21 measured depths by 0.30 eV on average (14% of the gap, against a mark of 10%), mostly by being shallower, and ordered 87% of clearly different pairs rightly. Its charge transition levels missed 12 by 0.29 eV (15%), the screened hybrid's by 0.27 (14%), and both ordered only 55% rightly. HSE06 had the measured type of doping in 24 of 26 cases, and the site, shape or spin in 10 of 14, some of them measured on thicker crystals, and two hosts' ionisation energies missed by 3% on average. Before doubtful measurements were set aside those were 25 of 29, 10 of 15 and, for three hosts, 6%. No formation energy was checked against a measurement. In r²SCAN+rVV10, and mostly in Mo and W dichalcogenides, a cell about twice as large moved formation energies and levels by 0.02 eV on average (under 1% of the mean energy or gap), though a shallow carrier's can move by 0.2. In that functional VASP repeated 49 formation energies to 0.02 eV on average (0.7% of their mean size), and 99 levels to under 0.01 eV (0.3% of the gap). In 59 cases from across this kind, a search with three times the starts found an HSE06 state that was over 0.1 eV lower (4% of a typical gap) at 10 of 195 charges, by up to 0.85 eV, though at none in a Mo or W dichalcogenide.", "definitions": "A defect counts as named while its guests stay near their sites and no other atom leaves its own by most of a bond. Other defects of the same atoms, such as swaps, weren't searched in full. Charge transition levels are thermodynamic, between the lowest shapes and spins found at each charge, and include the weakly screened energy of charging a sheet in vacuum. Of the band gaps, only the screened hybrid's and G₀W₀'s have that energy too, so a level just beyond another method's edge (a negative depth) can be inside a free sheet's gap. The screened hybrid's depths can be a few tenths of an eV too large, as its gap is mostly wider than G₀W₀'s and lacks spin–orbit coupling. A substrate or a dielectric would narrow the gap, and make donors and acceptors shallower. A carrier spreads over the cell if its mean weight on the outer half of the atoms is over 60% of that on all. A charge that is only such a carrier isn't counted, and a method that doesn't hold a charge has no value for its levels. A defect that is positive at mid-gap acts as a donor, and one that is negative as an acceptor, while a neutral one may still be a deep trap. There two charges are given where a level lies within 0.1 eV, and a neutral defect's spread carrier counts as given up. The screening length is 2π times the in-plane polarisability. One-electron levels are Kohn–Sham eigenvalues above that method's valence band, aligned by the far atoms with no charge correction. They're among the ten bands on either side of the last filled one, less those that spread over the cell. Without spin or spin–orbit coupling each holds two electrons. HSE06's solid reservoirs have r²SCAN+rVV10's cells, which are scaled to its own minimum unless they hold layers, chains or molecules. In a limit that is rich in one of the host's elements, the monolayer sets the other's, and no further compound is considered. A method in which the monolayer is unstable against its elements has no such limits. Heights count from the bent sheet, and nearest atoms are in Å from the defect's middle, with z along the normal. Moments are Hirshfeld's. A small v is a vacancy.", "notes": ["In HSE06 the level to the charge +2 lies well inside the valence band, and isn't listed.", "In the screened hybrid the charge +1 is stable over less than 0.15 eV, which is within the method's error."], "host_values": {"lattice_constants_Å": {"HSE06": [3.159], "r²SCAN+rVV10": [3.17], "rev-vdW-DF2": [3.173]}, "bonds_in_HSE06_Å": {"W–S": [2.4]}, "band_gap_eV": {"HSE06": 2.36, "screened hybrid": 2.93, "r²SCAN+rVV10": 1.97, "rev-vdW-DF2": 1.86, "r²SCAN+rVV10 with spin–orbit coupling": 1.71, "G₀W₀ from r²SCAN, on HSE06's structure": 2.7}, "valence_band_from_the_vacuum_eV": {"HSE06": -6.11, "screened hybrid": -6.43, "r²SCAN+rVV10": -5.95, "rev-vdW-DF2": -5.93, "r²SCAN+rVV10 with spin–orbit coupling": -5.72}, "static_screening_length_in_r²SCAN+rVV10_Å": 37.7, "formation_energy_eV_per_formula_unit": {"HSE06": -2.74, "r²SCAN+rVV10": -2.55, "rev-vdW-DF2": -2.49}}, "formation_energy_when_neutral_eV": {"from black P and α-S": {"HSE06": 3.96, "r²SCAN+rVV10": 3.98, "rev-vdW-DF2": 3.85}, "on the two limits": "They are lower bounds, since a guest's own compounds with the host's elements may form first, which can raise them by several eV.", "W-rich, with P from black P": {"HSE06": 1.22, "r²SCAN+rVV10": 1.43, "rev-vdW-DF2": 1.36}, "S-rich, with P from black P": {"HSE06": 3.96, "r²SCAN+rVV10": 3.98, "rev-vdW-DF2": 3.85}}, "energy_to_part_it_into_its_two_neutral_defects_eV": {"HSE06": 0.43, "r²SCAN+rVV10": 0.33, "rev-vdW-DF2": 0.32}, "charge_with_the_Fermi_level_at_mid_gap": {"HSE06": "-1", "screened hybrid": "-1", "r²SCAN+rVV10": "-1", "rev-vdW-DF2": "-1"}, "charges_stable_within_the_gap": {"HSE06": [0, -1, -2], "screened hybrid": [1, 0, -1, -2]}, "charge_transition_levels": [{"transition": "(+1/0)", "from_the_vacuum_eV": {"HSE06": -6.34, "screened hybrid": -6.34, "r²SCAN+rVV10": -6.25}, "above_the_valence_band_eV": {"HSE06": -0.23, "screened hybrid": 0.09, "r²SCAN+rVV10": -0.3}, "below_the_conduction_band_eV": {"HSE06": 2.59, "screened hybrid": 2.84, "r²SCAN+rVV10": 2.27}}, {"transition": "(0/-1)", "from_the_vacuum_eV": {"HSE06": -5.07, "screened hybrid": -5.12, "r²SCAN+rVV10": -5.07, "rev-vdW-DF2": -5.12, "r²SCAN+rVV10 with spin–orbit coupling": -5.06}, "above_the_valence_band_eV": {"HSE06": 1.04, "screened hybrid": 1.31, "r²SCAN+rVV10": 0.88, "rev-vdW-DF2": 0.81, "r²SCAN+rVV10 with spin–orbit coupling": 0.67}, "below_the_conduction_band_eV": {"HSE06": 1.32, "screened hybrid": 1.62, "r²SCAN+rVV10": 1.09, "rev-vdW-DF2": 1.06, "r²SCAN+rVV10 with spin–orbit coupling": 1.04}}, {"transition": "(-1/-2)", "from_the_vacuum_eV": {"HSE06": -4.3, "screened hybrid": -4.31, "r²SCAN+rVV10": -4.29, "rev-vdW-DF2": -4.38, "r²SCAN+rVV10 with spin–orbit coupling": -4.29}, "above_the_valence_band_eV": {"HSE06": 1.82, "screened hybrid": 2.12, "r²SCAN+rVV10": 1.66, "rev-vdW-DF2": 1.55, "r²SCAN+rVV10 with spin–orbit coupling": 1.43}, "below_the_conduction_band_eV": {"HSE06": 0.55, "screened hybrid": 0.81, "r²SCAN+rVV10": 0.31, "rev-vdW-DF2": 0.31, "r²SCAN+rVV10 with spin–orbit coupling": 0.28}}], "agreement_of_the_methods": "HSE06, r²SCAN+rVV10 and rev-vdW-DF2 agree on the sign of the formation energy from the elements, and span 0.13 eV, or 3% of the largest. HSE06, screened hybrid, r²SCAN+rVV10 and rev-vdW-DF2 agree on its charge at mid-gap. From the vacuum, the 3 functionals' (+1/0) levels span 0.09 eV, or 4% of HSE06's gap. From the vacuum, the 4 functionals' (0/-1) levels span 0.05 eV, or 2% of HSE06's gap. From the vacuum, the 4 functionals' (-1/-2) levels span 0.09 eV, or 4% of HSE06's gap.", "states": [{"charge": 1, "method": "HSE06", "net_spin_μB": 1, "structure": "One P lies 0.39 Å inwards from a site of S, with 1 P at 2.34 Å and 3 W at 2.37 Å. One P lies 0.39 Å inwards from a site of S, with 1 P at 2.34 Å and 3 W at 2.37 Å. The two sites are 3.12 Å apart, one above the other. The P and the other P are 2.34 Å apart.", "largest_moments_μB": ["W 0.16", "W 0.16", "W 0.15"], "Bader_charges_e": ["P -0.40", "P -0.40"], "one_electron_levels_in_the_gap_eV": {"HSE06": ["1.38: up, empty, 54% on P, 31% on W, 15% on S", "1.94: up, empty, 70% on W, 28% on S", "2.19: up, empty, 62% on W, 37% on S", "0.28: down, empty, 60% on W, 32% on S, 8% on P", "1.50: down, empty, 53% on P, 31% on W, 15% on S", "2.12: down, empty, 68% on W, 30% on S", "2.21: down, empty, 64% on W, 35% on S"]}, "charge_correction_eV": 0.81, "nearest_atoms": ["P 0.00 0.00 1.17", "P 0.00 0.00 -1.17", "W 0.00 -2.06 0.00", "W -1.81 1.00 0.00", "W 1.81 1.00 0.00", "S -1.61 2.79 1.57", "S 1.61 2.79 1.57", "S -1.61 2.79 -1.57", "S 1.61 2.79 -1.57", "S -1.61 -2.80 1.58", "S 1.61 -2.80 1.58", "S 1.61 -2.80 -1.58", "S -1.61 -2.80 -1.58", "S 3.25 -0.01 1.58", "S -3.25 -0.01 1.58", "S 3.25 -0.01 -1.58", "S -3.25 -0.01 -1.58"]}, {"charge": 0, "method": "HSE06", "net_spin_μB": 0, "structure": "One P lies 0.39 Å inwards from a site of S, with 1 P at 2.34 Å and 3 W at 2.37 Å. One P lies 0.38 Å inwards from a site of S, with 1 P at 2.34 Å and 3 W at 2.37 Å. The two sites are 3.12 Å apart, one above the other. The P and the other P are 2.34 Å apart.", "Bader_charges_e": ["P -0.41", "P -0.41"], "one_electron_levels_in_the_gap_eV": {"HSE06": ["0.02: filled, 56% on W, 35% on S, 9% on P", "1.63: empty, 54% on P, 31% on W, 15% on S", "2.29: empty, 55% on W, 44% on S"], "r²SCAN+rVV10 with spin–orbit coupling": ["0.93 (×2): empty", "1.59 (×2): empty"]}, "nearest_atoms": ["P 0.00 0.00 1.17", "P 0.00 0.00 -1.17", "W 0.00 -2.06 0.00", "W -1.79 1.03 0.00", "W 1.79 1.03 0.00", "S -1.62 2.79 -1.58", "S 1.61 -2.80 -1.58", "S 3.23 0.00 -1.58", "S 1.62 2.79 -1.58", "S -3.23 0.00 -1.58", "S -1.61 -2.80 -1.58", "S 1.61 -2.80 1.58", "S 1.62 2.79 1.58", "S -1.61 -2.80 1.58", "S -1.62 2.79 1.58", "S 3.23 0.00 1.58", "S -3.23 0.00 1.58"], "next_states_found": [{"higher_by_eV": {"HSE06": 0.17}, "net_spin_μB": 2, "structure": "One P lies 0.14 Å inwards from a site of S, with 3 W at 2.38 Å. One P lies 0.13 Å inwards from a site of S, with 3 W at 2.39 Å. The two sites are 3.12 Å apart, one above the other. The P and the other P are 2.85 Å apart."}]}, {"charge": -1, "method": "HSE06", "net_spin_μB": 1, "structure": "One P lies 0.11 Å inwards from a site of S, with 3 W at 2.39 Å. One P lies 0.08 Å inwards from a site of S, with 3 W at 2.42 Å. The two sites are 3.12 Å apart, one above the other. The P and the other P are 2.93 Å apart.", "largest_moments_μB": ["P 0.40", "P 0.30", "W 0.08", "W 0.08", "W 0.08"], "Bader_charges_e": ["P -0.50", "P -0.51"], "one_electron_levels_in_the_gap_eV": {"HSE06": ["0.08: up, filled, 56% on W, 35% on S, 9% on P", "0.33: down, filled, 51% on W, 28% on S, 21% on P", "1.20: down, empty, 64% on P, 21% on W, 14% on S"], "r²SCAN+rVV10 with spin–orbit coupling": ["0.13: filled", "0.54: empty"]}, "charge_correction_eV": 0.78, "nearest_atoms": ["P 0.00 0.00 1.45", "P 0.00 0.00 -1.48", "W 0.00 -1.90 0.00", "W 1.65 0.95 0.00", "W -1.65 0.95 0.00", "S -3.18 0.00 -1.56", "S -1.59 -2.75 -1.56", "S -1.59 2.76 -1.56", "S 1.59 -2.75 -1.56", "S 3.18 0.00 -1.56", "S 1.59 2.76 -1.56", "S -1.59 2.76 1.57", "S 1.60 -2.76 1.57", "S 3.19 0.00 1.57", "S 1.59 2.76 1.57", "S -3.19 0.00 1.57", "S -1.60 -2.76 1.57"], "next_states_found": [{"higher_by_eV": {"HSE06": 0.14}, "net_spin_μB": 1, "structure": "One P lies 0.08 Å outwards from a site of S, with 3 W at 2.44 Å. One P lies 0.08 Å outwards from a site of S, with 3 W at 2.44 Å. The two sites are 3.12 Å apart, one above the other. The P and the other P are 3.28 Å apart."}]}, {"charge": -2, "method": "HSE06", "net_spin_μB": 0, "structure": "One P lies 0.08 Å outwards from a site of S, with 3 W at 2.44 Å. One P lies 0.08 Å outwards from a site of S, with 3 W at 2.44 Å. The two sites are 3.12 Å apart, one above the other. The P and the other P are 3.28 Å apart.", "Bader_charges_e": ["P -0.60", "P -0.60"], "one_electron_levels_in_the_gap_eV": {"HSE06": ["0.13: filled, 66% on P, 18% on W, 16% on S", "0.34: filled, 53% on W, 30% on S, 17% on P", "0.37 (×2): filled, 62% on W, 28% on S, 11% on P"], "r²SCAN+rVV10 with spin–orbit coupling": ["0.08 (×2): filled", "0.19 (×2): filled", "0.32 (×2): filled"]}, "charge_correction_eV": 3.24, "nearest_atoms": ["P 0.00 0.00 1.64", "P 0.00 0.00 -1.64", "W 0.00 -1.81 0.00", "W -1.56 0.90 0.00", "W 1.57 0.90 0.00", "S 3.15 -0.01 1.56", "S -1.57 2.73 1.56", "S 1.58 -2.73 1.56", "S 3.15 -0.01 -1.56", "S 1.57 2.73 1.56", "S 1.57 2.73 -1.56", "S -1.58 -2.73 1.56", "S -1.58 -2.73 -1.56", "S -1.57 2.73 -1.56", "S 1.58 -2.73 -1.56", "S -3.15 -0.01 1.56", "S -3.15 -0.01 -1.56"]}], "lowest_neutral_shapes_of_the_search": [{"method": "r²SCAN+rVV10, roughly, in the small cell", "above_the_lowest_eV": 0.0, "net_spin_μB": 0, "structure": "One P lies 0.39 Å inwards from a site of S, with 1 P at 2.34 Å and 3 W at 2.37 Å. One P lies 0.38 Å inwards from a site of S, with 1 P at 2.34 Å and 3 W at 2.37 Å. The two sites are 3.12 Å apart, one above the other. The P and the other P are 2.35 Å apart."}, {"method": "r²SCAN+rVV10, roughly, in the small cell", "above_the_lowest_eV": 0.12, "net_spin_μB": 2, "structure": "One P lies 0.13 Å inwards from a site of S, with 3 W at 2.39 Å. One P lies 0.13 Å inwards from a site of S, with 3 W at 2.39 Å. The two sites are 3.12 Å apart, one above the other. The P and the other P are 2.86 Å apart."}, {"method": "r²SCAN+rVV10, roughly, in the small cell", "above_the_lowest_eV": 0.34, "net_spin_μB": 0, "structure": "One P lies 0.05 Å outwards from a site of S, with 3 W at 2.40 and 2.44 (×2) Å. One P lies 0.05 Å outwards from a site of S, with 3 W at 2.40 and 2.44 (×2) Å. The two sites are 3.12 Å apart, one above the other. The P and the other P are 3.22 Å apart."}], "run_times": ["r²SCAN+rVV10 single point in our DFT code (48 atoms): 13 s on 4 vCPUs (AMD EPYC).", "r²SCAN+rVV10 rough relaxations of the search, up to eight in turn, in our DFT code, 19 runs (48 atoms): 32 to 1,168 s each on 4 vCPUs (AMD EPYC, AMD EPYC 9755, Intel Xeon).", "relaxations with a learned potential, and not DFT (48 atoms): 12 s on one shared H100.", "r²SCAN+rVV10 single point in our DFT code, 6 runs (108 atoms): 21 to 103 s each on 16 vCPUs (AMD EPYC, AMD EPYC 9755).", "r²SCAN+rVV10 relaxation in our DFT code, 11 runs (108 atoms): 60 to 518 s each on 16 vCPUs (AMD EPYC 9755, Intel Xeon 6975P-C).", "HSE06 single point in our DFT code (108 atoms): 15 s on one H200.", "HSE06 relaxation in our DFT code, 12 runs (108 atoms): 11 to 30 s each on one H100.", "HSE06 search for a lower electronic state in our DFT code, 5 runs (108 atoms): 28 to 79 s each on one H100.", "screened hybrid single point in our DFT code (108 atoms): 20 s on one H200.", "screened hybrid single point with a search for a lower electronic state in our DFT code, 5 runs (108 atoms): 31 to 82 s each on one H100.", "rev-vdW-DF2 single point in our DFT code (108 atoms): 19 s on 16 vCPUs (AMD EPYC).", "rev-vdW-DF2 relaxation with a search for a lower electronic state in our DFT code, 5 runs (108 atoms): 66 to 335 s each on 16 vCPUs (AMD EPYC 9755, Intel Xeon 6975P-C).", "r²SCAN+rVV10 search for a lower electronic state in our DFT code, 4 runs (108 atoms): 289 to 376 s each on 16 vCPUs (AMD EPYC 9755, Intel Xeon 6975P-C).", "r²SCAN+rVV10 spin–orbit single point in our DFT code (108 atoms): 9 s on one H200.", "r²SCAN+rVV10 spin–orbit single point with a search for a lower electronic state in our DFT code, 4 runs (108 atoms): 15 to 29 s each on one H100."]}